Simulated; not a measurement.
{"formula": "Cs2Er2US6", "space_group": "C2/m", "property": "relaxed structure and formation energy", "method": {"name": "r²SCAN+rVV10", "program": "our DFT code", "known_error": "On compounds of Pa to Cm in our tests, with or without rVV10, it missed over 50 measured formation enthalpies by 0.07 to 0.08 eV per atom and 147 volumes by 2.2% on average. Its competing phases and elements may have used any of our builds. Put on one zero, their energies agreed within 0.13 meV per atom in nine of ten, but about one magnetic run in fifty ended in another state."}, "notes": ["A learned potential took the relaxation's first steps, and DFT finished it. No distortion of lower symmetry was looked for, except any that an order of spins or orbitals brings, so the crystal may be unstable against one.", "The values with spin–orbit coupling rest on a further run, with no atom moved and the spins started along c. All the others leave it out. With Pa to Cm we haven't tested the coupling's effect on the formation energy against measurement, and it can differ much between functionals and between programs.", "The hull is built from a list of measured and predicted phases of these elements, in the same method. Most of those were relaxed by a learned potential and then loosely by DFT, which in a few left the potential's cell as it was.", "A label such as S1 counts that element's sites, in the structure's order.", "The formation energy is relative to bcc Cs, hcp Er (taken without spin, though weak 5d moments would lower that metal by about 20 meV per atom in r²SCAN with 4f frozen), α-U and orthorhombic S₈.", "Our list of phases has no other structure of this formula, so none was compared.", "Er is calculated as trivalent, with its 4f electrons held in the core, so their moment and levels are left out. Its PAW file is pslibrary's, regenerated with an added f projector that was set by agreement with VASP.", "Holding 4f in the core leaves false steps in formation energy from one lanthanide to the next. The energy above the hull mostly cancels these steps. A frozen 4f shell overstates the lanthanides' contraction. In our r²SCAN tests against measured cells, insulators' volumes were typically 2% too large with Pr or Nd and 1 to 2% too small with Dy to Tm, against 0.5% too large with Y, La or Lu.", "A partly filled 5f shell has several states in r²SCAN, and a calculation can end in one that is up to 0.1 eV per atom above the lowest, with another gap and another ranking of the magnetic orders.", "The moments on uranium are the spins alone, without the orbital moment, which opposes the spin and is usually as large or larger. The real moments on uranium, and their order, may be quite different, or they may vanish.", "Uranium has no stable isotope, so this crystal is radioactive.", "Its gap is called direct or indirect in the zone of the magnetic cell, which is twice as large as the crystal's primitive cell and folds its bands. r²SCAN puts the filled 5f levels of uranium too high and the empty ones too low, so the real gap may be much wider than r²SCAN's.", "In our tests on compounds of Th, Pa and U, spin–orbit coupling's change in the formation energy was up to 0.08 eV per atom more positive in VASP than in our DFT code.", "Its values with spin–orbit coupling are our DFT code's without it, plus the changes that VASP finds in r²SCAN, since our DFT code can't add it with our PAW files that hold 4f electrons in the core.", "r²SCAN+rVV10 can choose the wrong magnetic order, or give one to a crystal that really has none."], "caution": "Some of these results are doubtful; see the notes after them.", "structure": {"cell": {"a": 6.892, "b": 11.991, "c": 8.487, "beta": 106.01}, "sites": [["Cs", "4g", 0, 0.1676, 0], ["Er", "4h", 0, 0.3332, 0.5], ["U", "2c", 0, 0, 0.5], ["S", "4i", 0.2727, 0, 0.3225], ["S", "8j", 0.2262, 0.1671, 0.6778]], "relaxed_in": "r²SCAN+rVV10", "before_relaxation": {"source": "a calculated one from the Alexandria database", "space_group": "C2/m", "cell": {"a": 6.956, "b": 12.058, "c": 8.582, "beta": 106.02}, "sites": [["Cs", "4g", 0, 0.1683, 0], ["Er", "4h", 0, 0.3333, 0.5], ["U", "2c", 0, 0, 0.5], ["S", "4i", 0.27, 0, 0.3245], ["S", "8j", 0.2246, 0.1658, 0.6758]]}}, "values": {"formation_energy_eV_per_atom": -2.083, "energy_above_hull_meV_per_atom": 0, "band_gap_eV": 0.96, "gap_is_direct": false, "least_direct_gap_eV": 0.97, "density_g_per_cm3": 5.08, "volume_Å3_per_atom": 30.64, "magnetic_order_without_4f_moments": "antiferromagnetic", "kind_of_order_is_decided_in_this_method": true, "net_moment_without_4f_moments_μB_per_formula_unit": 0.0, "formation_energy_with_spin_orbit_eV_per_atom": -2.071, "band_gap_with_spin_orbit_eV": 0.91, "dimensions_of_bonding": 3, "is_polar": false, "nearest_neighbours_Å": {"U–S": 2.71, "Er–S": 2.72, "Cs–S": 3.48}, "neighbours": {"Cs": "6 S (2 at 3.48 and 4 at 3.50 Å)", "Er": "6 S at 2.72 Å [ErS₆ octahedron, angles 86 to 94°]", "U": "6 S (2 at 2.71 and 4 at 2.73 Å) [US₆ octahedron, angles 85 to 95°]", "S1": "1 U at 2.71 Å, 2 Er at 2.72 Å and 2 Cs at 3.50 Å", "S2": "2 Er at 2.72 Å, 1 U at 2.73 Å and 2 Cs at 3.48 and 3.50 Å"}, "shortest_distances_of_other_pairs_Å": {"Cs–Cs": 3.97, "Er–Er": 3.98, "Er–U": 3.98}, "lowest_mixture_of_other_formulas": [{"formula": "Cs3Er7S12", "space_group": "Pmn2_1", "share_of_atoms": 0.5, "formation_energy_eV_per_atom": -2.311, "structure_is_by_analogy": true}, {"formula": "Cs2U2S5", "space_group": "Cmce", "share_of_atoms": 0.409, "formation_energy_eV_per_atom": -1.762, "structure_is_from": "Alexandria"}, {"formula": "CsErS2", "space_group": "P6_3/mmc", "share_of_atoms": 0.091, "formation_energy_eV_per_atom": -2.178, "structure_is_by_analogy": true}], "energy_above_that_mixture_meV_per_atom": -8}, "notes_on_the_results": {"notes": ["Through its 6 S, Er shares edges with 3 Er and 3 U. Through its 6 S, U shares edges with 6 Er. That count leaves out Cs.", "In its magnetic order, a distortion strains the crystal by up to 0.3%, which is averaged out in the structure that is given.", "In VASP's r²SCAN, the gap with spin–orbit coupling is 0.75 eV, against 0.80 eV without it."]}, "run_times": {"relaxation_and_ground_state": ["The learned potential PET-OMat, first guess at the structure, which DFT may not use (11 atoms): 10 s on 4 vCPUs (AMD EPYC).", "Our DFT code, r²SCAN+rVV10 single point, 3 runs (11 atoms): from 14 s (40 k-points, light settings) to 37 s (30 k-points, spin-polarised) on 4 vCPUs (Intel Xeon), summing to 74 s.", "Our DFT code, r²SCAN+rVV10 single point, 11 runs (spin-polarised): from 8 s (11 atoms, 48 k-points, light settings) to 1.9 min (22 atoms, 64 k-points) on 16 vCPUs (Intel Xeon), summing to 5.4 min.", "Our DFT code, r²SCAN+rVV10 relaxation (11 atoms, 75 k-points, spin-polarised, 5 steps): 2.2 min on 16 vCPUs (Intel Xeon).", "Our DFT code, r²SCAN+rVV10 relaxation (22 atoms, 36 k-points, spin-polarised, 5 steps): 12 min on 32 vCPUs (Intel Xeon).", "Our DFT code, r²SCAN+rVV10 relaxation, with its SCF unconverged (22 atoms, 36 k-points, spin-polarised): 3.3 min on 16 vCPUs (Intel Xeon).", "Our DFT code, r²SCAN+rVV10 single point with band energies, 2 runs (22 atoms, 64 k-points, spin-polarised): 2.1 min (bands at 23 k-points) and 2.6 min (bands at 100 k-points) on 16 vCPUs (Intel Xeon)."]}}